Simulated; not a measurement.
{"formula": "NaLiAlF5", "space_group": "C2/c", "property": "Bader charges", "method": {"name": "r²SCAN, with Bader's analysis of the density", "program": "our DFT code", "known_error": "In our tests on over 100 crystals, our DFT code's and VASP's mean charges of an element differed by 0.01 e in the median, and by about 0.3 e at most, in perchlorates, where our DFT code's match a calculation with all the electrons."}, "notes": ["A Bader charge is not an oxidation state: in a salt it's usually smaller, and in an alloy it also counts how the atoms share the space.", "Our own script averages the atoms' charges, and gives any maximum of the density on a bond between two like atoms of a non-metal or metalloid to those atoms.", "The remaining notes are on the crystal's structure and ground state.", "The gap of a halide in r²SCAN is typically 25 to 35% too narrow, by our tests."], "structure": {"cell": {"a": 6.389, "b": 8.794, "c": 7.05, "beta": 113.45}, "sites": [["Na", "4e", 0, 0.3339, 0.25], ["Li", "4e", 0, 0.6872, 0.25], ["Al", "4a", 0, 0, 0], ["F", "4e", 0, 0.0604, 0.25], ["F", "8f", 0.096, 0.1888, 0.593], ["F", "8f", 0.209, 0.4451, 0.9197]], "relaxed_in": "r²SCAN", "starting_structure": "a calculated one from the Alexandria database"}, "values": {"mean_charges_e": {"Na": 0.92, "Li": 0.91, "Al": 2.64, "F": -0.89}, "mean_basin_volumes_Å3": {"Na": 9.0, "Li": 2.8, "Al": 3.0, "F": 15.2}}, "ground_state": {"method": "r²SCAN", "program": "our DFT code", "energy_above_hull_meV_per_atom": 10, "magnetic_order": "none"}, "run_times": {"this_property": ["Our DFT code, r²SCAN single point with Bader charges (16 atoms, 245 k-points): 6 s on 16 vCPUs (Intel Xeon)."]}}